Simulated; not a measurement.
{"material": "ZrB₁₂ on ZnO(0001)", "family": "contacts to zinc oxide and gallium oxide", "design": {"semiconductor": "ZnO", "face": "(0001)", "contact": "ZrB12"}, "name": "ZrB₁₂ on ZnO(0001)", "semiconductor": "ZnO", "semiconductor_face": "(0001)", "contact": "ZrB12", "contact_structure": "relaxed from COD 8100741", "contact_space_group": "Fm-3m", "spin": "none, so any magnetic order is left out", "terminating_element": null, "segregated_element": null, "method": "Periodic cells of alternating semiconductor and contact, each with two interfaces and its own orientation of the contact, which takes the strain. The learned potential PET-MAD chose each cell's endings and arrangement. Our DFT code then relaxed all but the semiconductor's middle in r²SCAN (PAW, 480 eV). A barrier joins r²SCAN's Fermi level to the bulk's HSE06 band edges through the electrostatic potential in that middle, with spin–orbit coupling in the valence edge. It is the named face's, and the interface energy is the mean of that face's and the opposite one's. The interface energy is against the bulk semiconductor and the strained contact, whose strain energy is the learned potential's, at the chemical potentials given, which are in the middle of any range that is left free, and against the pure element for any added atoms. That with no reservoir has each cell at the potentials that favour it least, of those that the two crystals allow. A relaxation has settled once its forces are under 0.12 eV/Å and the next step promises under 0.03 eV, or once they are under 0.35 eV/Å and two steps have gained under 0.03 eV.", "check_against_measurements": {"summary": "This method failed its comparison with measurements on such contacts. Against published electron barriers of 28 contacts on ZnO and β-Ga₂O₃, it was 0.57 eV off (root mean square), and 0.28 eV too low on average. The difference between two contacts was 0.75 eV off, which is worse than the 0.25 eV of predicting none, as it makes barriers vary with the metal far more than measured ones do. Compounds and interface energies are unchecked. That comparison came before the search was made to favour stoichiometric faces, and a rerun of most of its cases was still worse than predicting none. The calculated gaps of ZnO and β-Ga₂O₃ are only 2.50 and 4.19 eV, against a measured 3.35 (as quoted in Allen's thesis, University of Canterbury, 2008) and 4.88 (as quoted by Mock et al., Physical Review B 96, 245205, 2017), so hole barriers are probably too low. So these values are this method's, and aren't known to be a real contact's.", "properties": {}}, "notes": ["on this polar face the barrier is rough, as the potential's slope in the semiconductor's middle is followed in a straight line to the face", "every interface is clean and at 0 K; the search lets the outer 3 to 4 Å of each crystal mix, which for a reactive metal can take up most or all of the contact, as that may be only 11 Å thick", "the search is short and can miss the lowest arrangement, and the barriers have no image lowering or band bending", "the k-mesh is shifted to leave out the zone's centre, so states at a band's very edge aren't sampled; a negative barrier means that the Fermi level lies in the band, and its size is rough", "VASP supplied the band edges' small steps from the k-mesh to the true extrema, and the spin–orbit shift", "in choosing the cells, any more or less O than a stoichiometric face has was priced at whichever end of the semiconductor's range of chemical potentials favours it least", "the search could add or remove outer atoms, so the element that meets the contact needn't be the one that usually ends this face"], "caution": "Some of these results are doubtful; see the notes after them.", "electron_barrier_eV": -0.95, "hole_barrier_eV": 3.45, "hse06_band_gap_eV": 2.5, "interface_energy_J_per_m2": -1.03, "interface_energy_with_no_reservoir_J_per_m2": 1.12, "values_are": "means over the cells", "cells_without_a_result": 0, "barrier_standard_error_eV": 0.27, "barrier_standard_error_is": "from the 0.27 eV by which such a contact's cells usually scatter", "chemical_potentials_against_the_elements_eV": {"Zn": -1.64, "O": -1.64, "Zr": -1.48, "B": -0.12}, "cells": [{"contact_face": "(111)", "contact_strains_percent": [-5.3, -5.3], "area_angstrom2": 63.6, "formula": "B124O63Zn55Zr13", "electron_barrier_eV": -0.95, "hole_barrier_eV": 3.45, "interface_energy_J_per_m2": -1.03, "rough_electron_barrier_at_the_opposite_face_eV": 0.06, "depth_of_the_deepest_atom_whose_bonding_differs_from_the_bulks_angstrom": 5.5, "k_mesh": [4, 4, 1], "largest_force_eV_per_angstrom": 0.107, "relaxation_settled": true, "thickest_mixed_layer_angstrom": 1.6, "contact_atoms": 137, "contact_atoms_over_3.6_angstrom_from_the_semiconductors": 96, "structure_from_the_learned_potential": {"lattice_angstrom": [[-1.619, 8.415, 0.0], [-6.478, -5.61, 0.0], [0.418, -2.511, 38.337]], "species": ["B", "B", "B", "B", "B", "B", "B", "B", "B", "B", "B", "B", "B", "B", "B", "B", "B", "B", "B", "B", "B", "B", "B", "B", "B", "B", "B", "Zr", "Zr", "Zr", "B", "B", "B", "B", "B", "B", "O", "O", "O", "O", "O", "O", "O", "Zn", "Zn", "Zn", "Zn", "Zn", "Zn", "O", "O", "O", "O", "O", "O", "O", "Zn", "Zn", "Zn", "Zn", "Zn", "Zn", "Zn", "O", "O", "O", "O", "O", "O", "O", "Zn", "Zn", "Zn", "Zn", "Zn", "Zn", "Zn", "O", "O", "O", "O", "O", "O", "O", "Zn", "Zn", "Zn", "Zn", "Zn", "Zn", "Zn", "O", "O", "O", "O", "O", "O", "O", "Zn", "Zn", "Zn", "Zn", "Zn", "Zn", "Zn", "O", "O", "O", "O", "O", "O", "O", "Zn", "Zn", "Zn", "Zn", "Zn", "Zn", "Zn", "O", "O", "O", "O", "O", "O", "O", "Zn", "Zn", "Zn", "Zn", "Zn", "Zn", "Zn", "Zn", "Zn", "O", "O", "Zn", "Zn", "O", "O", "Zn", "O", "O", "Zn", "Zn", "O", "Zr", "O", "B", "O", "B", "O", "O", "O", "O", "O", "B", "B", "B", "B", "B", "B", "B", "B", "Zr", "Zr", "Zr", "B", "B", "B", "B", "B", "B", "B", "B", "B", "B", "B", "B", "B", "B", "B", "B", "B", "B", "B", "B", "B", "B", "B", "B", "B", "B", "B", "B", "B", "B", "B", "B", "B", "B", "B", "B", "Zr", "Zr", "Zr", "B", "B", "B", "B", "B", "B", "B", "B", "B", "B", "B", "B", "B", "B", "B", "B", "B", "B", "B", "B", "B", "B", "B", "B", "B", "B", "B", "B", "B", "B", "B", "B", "B", "B", "B", "B", "Zr", "Zr", "Zr", "B", "B", "B", "B", "B", "B", "B", "B", "B"], "cartesian_positions_angstrom": [[-4.126, 0.521, -15.054], [-5.699, -4.229, -15.05], [-0.879, 1.106, -15.034], [-5.183, -2.645, -15.066], [-3.08, -0.702, -15.0], [-4.636, 3.348, -15.019], [-6.877, 1.404, -14.979], [-1.446, -0.399, -15.044], [-6.264, 2.962, -15.066], [-3.558, 2.085, -14.986], [-4.128, 4.882, -15.015], [-1.963, 2.37, -15.009], [-2.493, 5.154, -14.945], [-1.992, 6.733, -14.977], [-3.612, -2.294, -14.964], [-1.422, 3.937, -14.946], [-5.76, 0.164, -14.957], [-6.262, -1.378, -14.907], [-6.56, -4.087, -13.524], [-4.535, 2.416, -13.494], [-6.284, 2.065, -13.489], [-4.99, 0.75, -13.478], [-3.39, 5.577, -13.458], [-5.965, -2.4, -13.462], [-3.017, -1.541, -13.429], [-2.794, 7.25, -13.443], [-1.204, 2.938, -13.423], [-5.704, 4.482, -13.202], [-2.514, 0.889, -13.176], [-7.349, -0.138, -13.039], [-7.912, 2.787, -12.53], [-4.266, -0.355, -12.292], [-4.872, -1.9, -12.242], [-3.942, 3.08, -12.07], [-3.197, 4.678, -12.057], [-2.143, 3.214, -12.023], [-3.511, 0.197, -11.148], [-7.847, 2.931, -11.113], [-4.778, -2.777, -11.031], [-6.725, 0.048, -10.868], [-3.272, 5.384, -10.816], [-4.708, 2.875, -10.799], [-1.602, 2.901, -10.674], [-6.452, 1.899, -10.245], [-6.48, -3.779, -10.245], [-5.058, -0.78, -10.147], [-3.197, 1.785, -10.016], [-4.864, 4.802, -9.961], [-1.693, 4.852, -9.852], [-6.457, -3.738, -8.295], [-6.442, 1.887, -8.282], [-4.885, -0.917, -8.255], [-3.23, 1.846, -8.124], [-4.894, 4.685, -8.081], [-1.612, -0.958, -8.102], [-1.614, 4.667, -7.981], [-1.645, 8.384, -7.601], [-3.19, -0.072, -7.53], [-4.916, -2.778, -7.506], [-4.867, 2.79, -7.492], [-1.579, 2.753, -7.485], [-3.26, 5.675, -7.436], [-6.456, 0.064, -7.477], [-4.874, -2.791, -5.562], [-6.469, 0.013, -5.537], [-3.251, -0.001, -5.554], [-4.861, 2.805, -5.544], [0.019, 0.01, -5.599], [-1.61, 2.787, -5.536], [-3.245, 5.604, -5.479], [-6.472, -3.76, -4.895], [-1.615, 4.664, -4.903], [-4.853, -0.928, -4.89], [-6.49, 1.885, -4.894], [-1.606, -0.915, -4.915], [-3.243, 1.86, -4.901], [-4.874, 4.677, -4.897], [-6.478, -3.74, -2.929], [-1.619, 4.675, -2.929], [-4.858, -0.935, -2.929], [-6.478, 1.87, -2.929], [-1.619, -0.935, -2.929], [-3.239, 1.87, -2.929], [-4.858, 4.675, -2.929], [-4.858, -2.805, -2.296], [-6.478, 0.0, -2.296], [-3.239, 0.0, -2.296], [-4.858, 2.805, -2.296], [0.0, 0.0, -2.296], [-1.619, 2.805, -2.296], [-3.239, 5.61, -2.296], [-4.858, -2.805, -0.316], [-6.478, 0.0, -0.316], [-3.239, 0.0, -0.316], [-4.858, 2.805, -0.316], [0.0, 0.0, -0.316], [-1.619, 2.805, -0.316], [-3.239, 5.61, -0.316], [-6.478, -3.74, 0.316], [-1.619, 4.675, 0.316], [-4.858, -0.935, 0.316], [-6.478, 1.87, 0.316], [-1.619, -0.935, 0.316], [-3.239, 1.87, 0.316], [-4.858, 4.675, 0.316], [-6.478, -3.74, 2.296], [-1.619, 4.675, 2.296], [-4.858, -0.935, 2.296], [-6.478, 1.87, 2.296], [-1.619, -0.935, 2.296], [-3.239, 1.87, 2.296], [-4.858, 4.675, 2.296], [-4.858, -2.805, 2.929], [-6.478, 0.0, 2.929], [-3.239, 0.0, 2.929], [-4.858, 2.805, 2.929], [0.0, 0.0, 2.929], [-1.619, 2.805, 2.929], [-3.239, 5.61, 2.929], [-4.829, -2.77, 4.962], [-6.47, -0.008, 4.93], [-3.266, 0.028, 4.965], [-4.807, 2.785, 4.912], [-0.105, 0.009, 4.859], [-1.59, 2.771, 4.989], [-3.238, 5.608, 4.977], [-6.429, -3.766, 5.616], [-1.607, 4.671, 5.528], [-4.855, -0.892, 5.604], [-6.525, 1.854, 5.358], [-1.668, -0.921, 5.607], [-3.236, 1.861, 5.632], [-4.846, 4.648, 5.415], [-6.663, 3.242, 7.239], [-4.968, -2.817, 7.869], [-1.829, -1.048, 7.578], [-1.55, 4.566, 7.524], [-1.245, 2.653, 7.763], [-3.263, -0.006, 8.396], [-4.858, -0.904, 7.662], [-3.254, 1.952, 7.718], [-3.213, 5.456, 8.173], [-4.862, 4.401, 8.041], [-6.243, 1.855, 8.636], [-6.515, -0.172, 8.44], [-2.002, 7.996, 8.794], [-0.902, 1.366, 9.206], [-4.489, 2.608, 9.232], [-2.132, 6.265, 9.62], [-1.179, 1.6, 10.52], [-6.641, -0.187, 10.497], [-7.682, 0.756, 10.61], [-3.812, 0.814, 10.24], [-1.538, 2.932, 10.82], [-3.618, 3.94, 10.807], [-5.909, 3.597, 10.893], [-3.522, -2.514, 10.834], [-4.828, 4.555, 11.362], [-5.751, -0.492, 11.626], [-4.107, 0.134, 11.533], [-0.769, 0.531, 11.739], [-4.43, -1.716, 11.69], [-2.558, 3.487, 11.767], [-7.857, 1.95, 11.793], [-7.092, 3.509, 11.839], [-2.132, -1.564, 12.702], [-6.815, -2.683, 12.784], [-5.439, 2.017, 12.809], [-1.824, 4.918, 13.054], [-2.8, 2.26, 13.098], [-1.662, 0.878, 13.155], [-6.572, -0.258, 13.141], [-3.389, 0.615, 13.046], [-4.918, 4.606, 13.161], [-7.763, 1.014, 13.195], [-4.435, -2.51, 13.226], [-4.959, -4.194, 13.282], [-2.631, 5.46, 14.559], [-4.8, 3.618, 14.618], [-3.735, 2.399, 14.573], [-3.157, -0.409, 14.608], [-5.857, 0.468, 14.607], [-1.518, -0.126, 14.631], [-4.215, 5.199, 14.651], [-0.955, 1.438, 14.684], [-6.407, -1.096, 14.719], [-2.121, 7.039, 14.691], [-6.96, 1.713, 14.688], [-4.276, 0.82, 14.62], [-1.559, 4.174, 14.663], [-5.859, -3.861, 14.741], [-3.677, -1.933, 14.665], [-5.321, -2.272, 14.7], [-2.085, 2.663, 14.718], [-6.433, 3.246, 14.698], [-5.191, -3.128, 16.213], [-1.978, 6.058, 16.143], [-3.48, 1.518, 16.091], [-5.753, 3.926, 16.14], [-7.387, -0.883, 16.196], [-2.392, 0.146, 16.143], [-3.5, -2.853, 16.154], [-6.72, 0.704, 16.13], [-1.769, 1.733, 16.202], [-3.217, 3.93, 16.51], [-4.728, -0.705, 16.501], [-6.394, -5.475, 16.517], [-5.945, -2.677, 17.711], [-2.885, 6.161, 17.612], [-4.336, 1.95, 17.505], [-7.399, -1.746, 17.708], [-2.015, -0.7, 17.611], [-5.72, 2.95, 17.522], [-1.005, 2.145, 17.713], [-2.978, -2.122, 17.622], [-5.893, 1.247, 17.511], [-1.43, 4.347, 19.317], [-3.342, -0.633, 18.706], [-6.299, 3.389, 19.102], [-5.964, -3.968, 18.908], [-2.441, 5.667, 19.277], [-4.354, 0.688, 18.669], [-5.274, -2.473, 19.321], [-2.154, 7.282, 18.7], [-3.667, 2.224, 19.1], [-2.11, 2.805, 18.903], [-3.626, -2.254, 19.282], [-6.98, 1.894, 18.668], [-6.266, -1.114, 18.894], [-1.797, -0.075, 19.278], [-4.621, 3.565, 18.683], [-1.158, 1.46, 19.325], [-3.988, 5.103, 18.707], [-5.991, 0.528, 19.095], [-1.442, 3.099, 20.493], [-2.897, -1.127, 20.361], [-6.313, 2.102, 20.284], [-6.548, -3.53, 20.5], [-3.779, 5.733, 20.36], [-4.875, 1.154, 20.288], [-6.353, -1.834, 20.484], [-1.183, -1.266, 20.356], [-4.772, 2.874, 20.3], [-4.261, -3.532, 21.488], [-7.503, 0.13, 21.467], [-2.578, 1.121, 21.507], [-2.311, 3.539, 21.882], [-3.808, -1.035, 21.818], [-7.057, 2.545, 21.784], [-3.409, 4.898, 21.819], [-4.884, 0.284, 21.79], [-6.498, -4.503, 21.897], [-4.017, 3.304, 21.819], [-5.538, -1.322, 21.885], [-0.655, -0.514, 21.816]]}, "structure_relaxed_in_r2scan": {"lattice_angstrom": [[-1.619, 8.415, 0.0], [-6.478, -5.61, 0.0], [0.408, -2.532, 38.378]], "species": ["B", "B", "B", "B", "B", "B", "B", "B", "B", "B", "B", "B", "B", "B", "B", "B", "B", "B", "B", "B", "B", "B", "B", "B", "B", "B", "B", "Zr", "Zr", "Zr", "B", "B", "B", "B", "B", "B", "O", "O", "O", "O", "O", "O", "O", "Zn", "Zn", "Zn", "Zn", "Zn", "Zn", "O", "O", "O", "O", "O", "O", "O", "Zn", "Zn", "Zn", "Zn", "Zn", "Zn", "Zn", "O", "O", "O", "O", "O", "O", "O", "Zn", "Zn", "Zn", "Zn", "Zn", "Zn", "Zn", "O", "O", "O", "O", "O", "O", "O", "Zn", "Zn", "Zn", "Zn", "Zn", "Zn", "Zn", "O", "O", "O", "O", "O", "O", "O", "Zn", "Zn", "Zn", "Zn", "Zn", "Zn", "Zn", "O", "O", "O", "O", "O", "O", "O", "Zn", "Zn", "Zn", "Zn", "Zn", "Zn", "Zn", "O", "O", "O", "O", "O", "O", "O", "Zn", "Zn", "Zn", "Zn", "Zn", "Zn", "Zn", "Zn", "Zn", "O", "O", "Zn", "Zn", "O", "O", "Zn", "O", "O", "Zn", "Zn", "O", "Zr", "O", "B", "O", "B", "O", "O", "O", "O", "O", "B", "B", "B", "B", "B", "B", "B", "B", "Zr", "Zr", "Zr", "B", "B", "B", "B", "B", "B", "B", "B", "B", "B", "B", "B", "B", "B", "B", "B", "B", "B", "B", "B", "B", "B", "B", "B", "B", "B", "B", "B", "B", "B", "B", "B", "B", "B", "B", "B", "Zr", "Zr", "Zr", "B", "B", "B", "B", "B", "B", "B", "B", "B", "B", "B", "B", "B", "B", "B", "B", "B", "B", "B", "B", "B", "B", "B", "B", "B", "B", "B", "B", "B", "B", "B", "B", "B", "B", "B", "B", "Zr", "Zr", "Zr", "B", "B", "B", "B", "B", "B", "B", "B", "B"], "cartesian_positions_angstrom": [[-4.097, 0.536, -15.067], [-5.661, -4.209, -15.042], [-0.846, 1.117, -15.033], [-5.141, -2.626, -15.071], [-3.055, -0.678, -15.028], [-4.605, 3.369, -15.038], [-6.851, 1.424, -14.993], [-1.412, -0.381, -15.05], [-6.23, 2.982, -15.058], [-3.527, 2.1, -15.009], [-4.102, 4.893, -15.028], [-1.939, 2.383, -15.029], [-2.467, 5.168, -14.969], [-1.96, 6.748, -14.982], [-3.578, -2.275, -14.973], [-1.398, 3.955, -14.958], [-5.731, 0.169, -14.955], [-6.237, -1.364, -14.91], [-6.537, -4.064, -13.517], [-4.499, 2.421, -13.522], [-6.228, 2.05, -13.492], [-4.963, 0.757, -13.478], [-3.37, 5.596, -13.489], [-5.954, -2.408, -13.473], [-2.954, -1.5, -13.446], [-2.765, 7.248, -13.452], [-1.196, 2.952, -13.44], [-5.684, 4.488, -13.191], [-2.486, 0.871, -13.191], [-7.328, -0.079, -13.088], [-7.916, 2.8, -12.55], [-4.204, -0.404, -12.305], [-4.945, -1.89, -12.208], [-3.966, 3.115, -12.071], [-3.283, 4.691, -12.081], [-2.164, 3.179, -12.076], [-3.467, 0.185, -11.158], [-7.852, 2.929, -11.124], [-4.804, -2.804, -11.048], [-6.733, 0.031, -10.856], [-3.285, 5.385, -10.821], [-4.706, 2.842, -10.78], [-1.655, 2.862, -10.726], [-6.468, 1.886, -10.265], [-6.497, -3.773, -10.276], [-5.04, -0.746, -10.155], [-3.22, 1.749, -9.999], [-4.877, 4.777, -9.976], [-1.709, 4.825, -9.883], [-6.472, -3.741, -8.321], [-6.453, 1.882, -8.29], [-4.895, -0.918, -8.262], [-3.239, 1.834, -8.106], [-4.906, 4.68, -8.087], [-1.622, -0.96, -8.08], [-1.629, 4.658, -8.001], [-1.649, 8.386, -7.611], [-3.205, -0.08, -7.514], [-4.929, -2.783, -7.52], [-4.879, 2.787, -7.495], [-1.588, 2.75, -7.492], [-3.269, 5.664, -7.444], [-6.474, 0.06, -7.492], [-4.882, -2.792, -5.568], [-6.476, 0.012, -5.544], [-3.257, -0.006, -5.536], [-4.867, 2.804, -5.542], [0.016, 0.009, -5.6], [-1.613, 2.784, -5.537], [-3.25, 5.6, -5.479], [-6.475, -3.762, -4.897], [-1.619, 4.663, -4.907], [-4.864, -0.931, -4.892], [-6.494, 1.882, -4.897], [-1.607, -0.918, -4.92], [-3.247, 1.861, -4.904], [-4.882, 4.678, -4.901], [-6.478, -3.74, -2.929], [-1.619, 4.675, -2.929], [-4.858, -0.935, -2.929], [-6.478, 1.87, -2.929], [-1.619, -0.935, -2.929], [-3.239, 1.87, -2.929], [-4.858, 4.675, -2.929], [-4.858, -2.805, -2.296], [-6.478, 0.0, -2.296], [-3.239, 0.0, -2.296], [-4.858, 2.805, -2.296], [0.0, 0.0, -2.296], [-1.619, 2.805, -2.296], [-3.239, 5.61, -2.296], [-4.858, -2.805, -0.316], [-6.478, 0.0, -0.316], [-3.239, 0.0, -0.316], [-4.858, 2.805, -0.316], [0.0, 0.0, -0.316], [-1.619, 2.805, -0.316], [-3.239, 5.61, -0.316], [-6.478, -3.74, 0.316], [-1.619, 4.675, 0.316], [-4.858, -0.935, 0.316], [-6.478, 1.87, 0.316], [-1.619, -0.935, 0.316], [-3.239, 1.87, 0.316], [-4.858, 4.675, 0.316], [-6.478, -3.74, 2.296], [-1.619, 4.675, 2.296], [-4.858, -0.935, 2.296], [-6.478, 1.87, 2.296], [-1.619, -0.935, 2.296], [-3.239, 1.87, 2.296], [-4.858, 4.675, 2.296], [-4.858, -2.805, 2.929], [-6.478, 0.0, 2.929], [-3.239, 0.0, 2.929], [-4.858, 2.805, 2.929], [0.0, 0.0, 2.929], [-1.619, 2.805, 2.929], [-3.239, 5.61, 2.929], [-4.834, -2.737, 4.94], [-6.508, -0.008, 4.91], [-3.286, 0.046, 4.961], [-4.824, 2.779, 4.902], [-0.152, 0.064, 4.856], [-1.615, 2.764, 4.981], [-3.247, 5.621, 4.962], [-6.428, -3.739, 5.675], [-1.624, 4.653, 5.546], [-4.881, -0.852, 5.613], [-6.621, 1.851, 5.4], [-1.68, -0.9, 5.604], [-3.258, 1.877, 5.666], [-4.863, 4.652, 5.303], [-6.368, 3.194, 7.274], [-5.08, -2.819, 7.8], [-1.851, -1.035, 7.574], [-1.592, 4.593, 7.53], [-1.268, 2.696, 7.86], [-3.28, -0.029, 8.425], [-4.877, -0.9, 7.663], [-3.229, 1.949, 7.766], [-3.255, 5.478, 8.203], [-4.887, 4.39, 8.099], [-6.156, 1.844, 8.725], [-6.532, -0.144, 8.438], [-1.916, 7.993, 8.683], [-0.804, 1.341, 9.209], [-4.436, 2.604, 9.33], [-2.112, 6.305, 9.594], [-1.117, 1.563, 10.526], [-6.649, -0.218, 10.499], [-7.674, 0.752, 10.609], [-3.808, 0.776, 10.277], [-1.559, 2.892, 10.772], [-3.583, 3.966, 10.832], [-5.866, 3.573, 10.905], [-3.512, -2.498, 10.868], [-4.804, 4.563, 11.397], [-5.749, -0.53, 11.634], [-4.131, 0.157, 11.58], [-0.728, 0.546, 11.77], [-4.452, -1.755, 11.742], [-2.533, 3.459, 11.757], [-7.845, 1.91, 11.822], [-7.061, 3.478, 11.855], [-2.09, -1.628, 12.746], [-6.818, -2.682, 12.787], [-5.415, 2.018, 12.832], [-1.794, 4.918, 13.076], [-2.777, 2.23, 13.092], [-1.642, 0.875, 13.178], [-6.566, -0.273, 13.164], [-3.367, 0.587, 13.054], [-4.916, 4.595, 13.179], [-7.752, 1.0, 13.224], [-4.413, -2.534, 13.259], [-4.942, -4.215, 13.289], [-2.619, 5.448, 14.548], [-4.786, 3.604, 14.625], [-3.714, 2.396, 14.564], [-3.141, -0.417, 14.623], [-5.842, 0.459, 14.62], [-1.502, -0.139, 14.633], [-4.2, 5.197, 14.66], [-0.932, 1.426, 14.707], [-6.384, -1.114, 14.727], [-2.108, 7.029, 14.705], [-6.95, 1.702, 14.694], [-4.268, 0.809, 14.615], [-1.533, 4.157, 14.663], [-5.842, -3.875, 14.752], [-3.66, -1.936, 14.692], [-5.307, -2.286, 14.714], [-2.055, 2.648, 14.708], [-6.414, 3.229, 14.712], [-5.165, -3.153, 16.219], [-1.959, 6.035, 16.145], [-3.465, 1.481, 16.084], [-5.71, 3.917, 16.15], [-7.355, -0.897, 16.194], [-2.365, 0.139, 16.146], [-3.477, -2.864, 16.167], [-6.718, 0.703, 16.139], [-1.762, 1.738, 16.203], [-3.196, 3.889, 16.564], [-4.744, -0.707, 16.538], [-6.358, -5.484, 16.545], [-5.92, -2.726, 17.715], [-2.849, 6.172, 17.621], [-4.329, 1.868, 17.499], [-7.335, -1.74, 17.704], [-2.016, -0.707, 17.62], [-5.642, 2.962, 17.524], [-1.011, 2.155, 17.712], [-2.943, -2.151, 17.632], [-5.93, 1.274, 17.513], [-1.413, 4.35, 19.291], [-3.32, -0.652, 18.74], [-6.285, 3.383, 19.097], [-5.938, -3.982, 18.952], [-2.415, 5.67, 19.273], [-4.322, 0.668, 18.727], [-5.233, -2.483, 19.304], [-2.141, 7.282, 18.734], [-3.64, 2.222, 19.078], [-2.092, 2.801, 18.936], [-3.59, -2.271, 19.282], [-6.975, 1.887, 18.727], [-6.239, -1.116, 18.942], [-1.784, -0.084, 19.277], [-4.603, 3.574, 18.744], [-1.149, 1.443, 19.307], [-3.954, 5.101, 18.74], [-5.973, 0.52, 19.097], [-1.411, 3.146, 20.518], [-2.881, -1.156, 20.383], [-6.286, 2.119, 20.322], [-6.581, -3.568, 20.532], [-3.726, 5.723, 20.382], [-4.872, 1.133, 20.325], [-6.272, -1.89, 20.524], [-1.165, -1.253, 20.379], [-4.718, 2.848, 20.337], [-4.253, -3.524, 21.504], [-7.464, 0.104, 21.476], [-2.564, 1.127, 21.535], [-2.291, 3.546, 21.902], [-3.786, -1.044, 21.84], [-7.029, 2.547, 21.835], [-3.381, 4.889, 21.849], [-4.872, 0.27, 21.82], [-6.499, -4.521, 21.927], [-3.989, 3.295, 21.847], [-5.495, -1.343, 21.912], [-0.623, -0.524, 21.848]]}}], "notes_on_the_results": {"notes": ["in cell 1 one or more of the contact's atoms have at least four O neighbours, as in their oxide, which the mixed layer's thickness can miss; the barrier is that of this reacted interface", "in cell 1 the two interfaces together hold much more O than the semiconductor's formula gives, as the search could add and remove atoms; a real contact with less O to draw on could have another barrier", "at electron barriers under 0.37 eV the Fermi level is inside r²SCAN's own conduction band, whose electrons may hold the barrier up", "in its cell the two crystals have mixed, so the interface isn't abrupt: the barrier there is that of the mixed layer found, and not of the contact's own crystal and face, and the interface energy includes the heat of that reaction, as far as this thin cell and short search let it go", "the search could add or remove atoms at the chemical potentials given, as if from a reservoir, and the interface energy includes what that gained; had the two crystals been their only source, with pure elements left over, the same cells would give 1.12 J/m², or less if those elements reacted in turn"]}, "run_times": ["structure search with the learned potential PET-MAD (255 atoms): 2,047 s on 16 vCPUs (AMD EPYC).", "r²SCAN relaxation in our DFT code (255 atoms): 471 s on 16 vCPUs (AMD EPYC).", "r²SCAN single point in our DFT code (255 atoms): 2,081 s on 16 vCPUs (AMD EPYC)."]}